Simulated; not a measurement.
{"formula": "Th2Ni4ZnSi3", "space_group": "P-4m2", "property": "orbital make-up of the electronic states", "method": {"name": "r²SCAN, with Löwdin's projections of the states", "program": "our DFT code", "known_error": "In our tests on 61 crystals, our DFT code and VASP agreed within 0.05 eV on a centre and 1 point on a share nine times in ten, but another choice of orbitals often changes a share by 10 to 60% of itself, and typically moves a centre by 0.1 eV, or by 0.3 for an early metal's d and 0.7 for a metal's p."}, "notes": ["Our DFT code projects the states on free atoms' orbitals, made orthogonal by Löwdin's method, and our own script averages over energy, so counts and shares are approximate.", "A shell's centre is the mean energy of the middle 80% of its filled states, over all its element's atoms, and its marks are the means around their 10% and 90% points. Its count includes its share of the bonds, so a formally empty shell has one too.", "In our tests against measurement (in arXiv:1505.05245 and arXiv:2007.11150), r²SCAN put the d states of Zn and Cd 1.6 to 3.2 eV too high.", "Energies are from the Fermi level, and states are counted down to −12 eV, or −17 for Th 6d, Zn 3d and Si 3p. A shell may have gaps between its marks, so its centre is a mean and needn't be a level. Weight in a distant band can pull a mark far out, and the centre too.", "Densities of states are of both spins, and are converged to about 5%, except beside narrow peaks and in dips. Those at the Fermi level are averaged over about 0.1 eV, so beside a steep edge they take in its tail.", "The rest of the states lies in shells that aren't named, such as most elements' outer s, or in no orbital, as between the atoms. Most metals' empty p shells aren't projected on, so their neighbours' counts and shares take in part of that weight.", "The d shell of Th is wide enough to take in part of the neighbours' states, so its weight in the filled states and at the Fermi level can be too high.", "The f shell of Th is empty in the free atom, so its count is mixed in from other states, and its weight in the filled states and at the Fermi level depends much on the projection.", "These states are calculated without spin–orbit coupling, which would split Th 5f and Th 6d."], "structure": {"cell": {"a": 4.072, "c": 9.542}, "sites": [["Th", "2g", 0, 0.5, 0.2436], ["Ni", "1a", 0, 0, 0], ["Ni", "1b", 0.5, 0.5, 0], ["Ni", "2g", 0, 0.5, 0.63], ["Zn", "1c", 0.5, 0.5, 0.5], ["Si", "1d", 0, 0, 0.5], ["Si", "2g", 0, 0.5, 0.8749]], "relaxed_in": "r²SCAN", "starting_structure": "a calculated one from the Alexandria database"}, "values": {"filled_shells": {"Th 6d": {"electrons_per_atom": 3.1, "centre_eV": -2.89, "lower_mark_eV": -7.6, "upper_mark_eV": -0.4}, "Th 5f": {"electrons_per_atom": 0.6, "centre_eV": -1.94, "lower_mark_eV": -5.0, "upper_mark_eV": -0.3}, "Ni 3d": {"electrons_per_atom": 8.9, "centre_eV": -2.2, "lower_mark_eV": -3.6, "upper_mark_eV": -1.0}, "Zn 3d": {"electrons_per_atom": 9.9, "centre_eV": -7.49, "lower_mark_eV": -7.6, "upper_mark_eV": -7.1}, "Si 3p": {"electrons_per_atom": 3.0, "centre_eV": -3.26, "lower_mark_eV": -5.6, "upper_mark_eV": -0.7}}, "states_at_the_fermi_level_per_eV_per_atom": 0.65, "mean_states_per_eV_per_atom_in_ranges_from_the_fermi_level": {"−1.5 to 0 eV": 0.74, "−0.3 to 0 eV": 0.69, "0 to 0.3 eV": 0.52, "0 to 1.5 eV": 0.39}, "shares_at_the_fermi_level_percent": {"Ni 3d": 35, "Th 6d": 23, "Si 3p": 20, "Th 5f": 6, "the rest": 16}, "states_at_the_fermi_level_per_eV_per_atom_of_its_element": {"Th 6d": 0.75, "Th 5f": 0.19, "Ni 3d": 0.57, "Zn 3d": 0.018, "Si 3p": 0.44}}, "ground_state": {"method": "r²SCAN", "program": "our DFT code", "energy_above_hull_meV_per_atom": 0, "magnetic_order": "none"}, "notes_on_the_results": {"notes": ["Within 1.5 eV of the Fermi level the density of states, per eV and atom and averaged over about 0.1 eV, is highest (1.01) at the lower end of that range. Within 1.5 eV of the Fermi level it is lowest (0.25) at +1.20 eV."]}, "run_times": {"this_property": ["Our DFT code, r²SCAN single point with density of states (10 atoms, 324 k-points, 1,792-point k-mesh for the density of states): 18 s on 16 vCPUs (AMD EPYC)."]}}